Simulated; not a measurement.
{"formula": "Ca2(CO3)F2", "space_group": "Pbcn", "property": "shifts of the vibrations at Γ with pressure", "method": {"name": "harmonic modes at Γ, from force constants by perturbation theory in r²SCAN, in cells with 2% less and more volume, with the shape and atoms relaxed", "program": "The DFT code, with our own scripts for the modes and their slopes", "known_error": "In our tests on 14 insulators without moments, half of 62 measured slopes, all under 10 cm⁻¹ per GPa, were met within 0.4, and nine in ten within 1.1."}, "notes": ["A Grüneisen parameter is −d ln ν/d ln V, and a slope is that times the frequency over the bulk modulus, both at zero pressure and 0 K.", "Under 50 cm⁻¹ neither a Grüneisen parameter nor a slope counts as a value, since a small error in the forces can change them much.", "In our tests, two codes' Grüneisen parameters differed by up to 0.15 for lines above 170 cm⁻¹, and mostly by up to 0.4 for those from 90 to 150, and none under 90 was compared. For a line near 90 cm⁻¹ that pressure softens fast, they were −5.9 and −4.4.", "Polar modes are taken at their transverse frequencies.", "The remaining notes are on the crystal's structure and ground state.", "The gap in r²SCAN is typically 20 to 30% too narrow, by our tests."], "caution": "Some of these results are doubtful; see the notes after them.", "structure": {"cell": {"a": 7.618, "b": 7.537, "c": 6.494}, "sites": [["Ca", "8d", 0.1759, 0.1613, 0.0344], ["C", "4c", 0, 0.5281, 0.25], ["O", "4c", 0, 0.6998, 0.25], ["O", "8d", 0.1329, 0.4446, 0.1785], ["F", "8d", 0.1199, 0.1211, 0.3979]], "relaxed_in": "r²SCAN", "starting_structure": "a measured one from the Crystallography Open Database"}, "values": {"highest_mode_slope_cm-1_per_GPa": 6.4, "highest_mode_gruneisen_parameter": 0.31, "least_gruneisen_parameter_of_modes_from_50_cm-1": null, "modes": [{"frequency_cm-1": 45, "symmetry": "B3u", "allowed_in": "infrared", "gruneisen_parameter": null, "slope_cm-1_per_GPa": null, "kinetic_energy_and_motion": "O 63%, F 22%"}, {"frequency_cm-1": 76, "symmetry": "B1u", "allowed_in": "infrared", "gruneisen_parameter": null, "slope_cm-1_per_GPa": null, "kinetic_energy_and_motion": "O 59%, Ca 25%"}, {"frequency_cm-1": 83, "symmetry": "B1g", "allowed_in": "Raman", "gruneisen_parameter": null, "slope_cm-1_per_GPa": null, "kinetic_energy_and_motion": "O 48%, Ca 37%"}, {"frequency_cm-1": 85, "symmetry": "B3g", "allowed_in": "Raman", "gruneisen_parameter": -0.1, "slope_cm-1_per_GPa": -0.1, "kinetic_energy_and_motion": "O 65%, F 24%"}, {"frequency_cm-1": 97, "symmetry": "Au", "allowed_in": "neither Raman nor infrared", "gruneisen_parameter": 5.8, "slope_cm-1_per_GPa": 7.5, "kinetic_energy_and_motion": "O 51%, Ca 24%, F 22%"}, {"frequency_cm-1": 121, "symmetry": "B3g", "allowed_in": "Raman", "gruneisen_parameter": 2.9, "slope_cm-1_per_GPa": 4.7, "kinetic_energy_and_motion": "Ca 55%, O 27%"}, {"frequency_cm-1": 125, "symmetry": "Ag", "allowed_in": "Raman", "gruneisen_parameter": null, "slope_cm-1_per_GPa": null, "kinetic_energy_and_motion": "O 60%, Ca 25%"}, {"frequency_cm-1": 132, "symmetry": "B3u", "allowed_in": "infrared", "gruneisen_parameter": 3.2, "slope_cm-1_per_GPa": 5.6, "kinetic_energy_and_motion": "Ca 45%, O 45%"}, {"frequency_cm-1": 133, "symmetry": "B2u", "allowed_in": "infrared", "gruneisen_parameter": null, "slope_cm-1_per_GPa": null, "kinetic_energy_and_motion": "O 73%, F 16%; turns CO₃ groups"}, {"frequency_cm-1": 137, "symmetry": "B1g", "allowed_in": "Raman", "gruneisen_parameter": 2.1, "slope_cm-1_per_GPa": 3.8, "kinetic_energy_and_motion": "O 56%, F 21%, Ca 17%"}, {"frequency_cm-1": 141, "symmetry": "Ag", "allowed_in": "Raman", "gruneisen_parameter": 2.1, "slope_cm-1_per_GPa": 4.1, "kinetic_energy_and_motion": "Ca 90%"}, {"frequency_cm-1": 141, "symmetry": "B3g", "allowed_in": "Raman", "gruneisen_parameter": 1.2, "slope_cm-1_per_GPa": 2.3, "kinetic_energy_and_motion": "Ca 47%, F 32%, O 20%"}, {"frequency_cm-1": 142, "symmetry": "B1u", "allowed_in": "infrared", "gruneisen_parameter": 2.1, "slope_cm-1_per_GPa": 4.0, "kinetic_energy_and_motion": "F 36%, Ca 34%, O 25%"}, {"frequency_cm-1": 154, "symmetry": "Au", "allowed_in": "neither Raman nor infrared", "gruneisen_parameter": 1.5, "slope_cm-1_per_GPa": 3.0, "kinetic_energy_and_motion": "Ca 82%, F 16%"}, {"frequency_cm-1": 161, "symmetry": "B2g", "allowed_in": "Raman", "gruneisen_parameter": null, "slope_cm-1_per_GPa": null, "kinetic_energy_and_motion": "O 76%; turns CO₃ groups"}, {"frequency_cm-1": 165, "symmetry": "B1g", "allowed_in": "Raman", "gruneisen_parameter": 1.0, "slope_cm-1_per_GPa": 2.2, "kinetic_energy_and_motion": "Ca 46%, O 40%"}, {"frequency_cm-1": 167, "symmetry": "B1u", "allowed_in": "infrared", "gruneisen_parameter": 2.9, "slope_cm-1_per_GPa": 6.4, "kinetic_energy_and_motion": "Ca 40%, O 38%"}, {"frequency_cm-1": 168, "symmetry": "B1g", "allowed_in": "Raman", "gruneisen_parameter": 1.7, "slope_cm-1_per_GPa": 3.7, "kinetic_energy_and_motion": "O 38%, Ca 32%, F 23%"}, {"frequency_cm-1": 170, "symmetry": "B1u", "allowed_in": "infrared", "gruneisen_parameter": 1.32, "slope_cm-1_per_GPa": 3.0, "kinetic_energy_and_motion": "Ca 70%, F 22%"}, {"frequency_cm-1": 176, "symmetry": "B2g", "allowed_in": "Raman", "gruneisen_parameter": 1.05, "slope_cm-1_per_GPa": 2.5, "kinetic_energy_and_motion": "Ca 49%, O 35%"}, {"frequency_cm-1": 178, "symmetry": "B3g", "allowed_in": "Raman", "gruneisen_parameter": 1.28, "slope_cm-1_per_GPa": 3.0, "kinetic_energy_and_motion": "Ca 58%, O 32%"}, {"frequency_cm-1": 183, "symmetry": "B3u", "allowed_in": "infrared", "gruneisen_parameter": 2.35, "slope_cm-1_per_GPa": 5.8, "kinetic_energy_and_motion": "Ca 53%, F 29%, O 16%"}, {"frequency_cm-1": 188, "symmetry": "Au", "allowed_in": "neither Raman nor infrared", "gruneisen_parameter": 2.15, "slope_cm-1_per_GPa": 5.4, "kinetic_energy_and_motion": "Ca 58%, O 32%"}, {"frequency_cm-1": 196, "symmetry": "Au", "allowed_in": "neither Raman nor infrared", "gruneisen_parameter": 2.07, "slope_cm-1_per_GPa": 5.4, "kinetic_energy_and_motion": "Ca 47%, F 39%"}, {"frequency_cm-1": 198, "symmetry": "Ag", "allowed_in": "Raman", "gruneisen_parameter": 1.73, "slope_cm-1_per_GPa": 4.6, "kinetic_energy_and_motion": "Ca 46%, O 42%"}, {"frequency_cm-1": 202, "symmetry": "B3u", "allowed_in": "infrared", "gruneisen_parameter": 2.6, "slope_cm-1_per_GPa": 7.0, "kinetic_energy_and_motion": "O 45%, Ca 25%, F 20%"}, {"frequency_cm-1": 202, "symmetry": "B1g", "allowed_in": "Raman", "gruneisen_parameter": 1.72, "slope_cm-1_per_GPa": 4.7, "kinetic_energy_and_motion": "F 49%, Ca 42%"}, {"frequency_cm-1": 204, "symmetry": "B2u", "allowed_in": "infrared", "gruneisen_parameter": 1.1, "slope_cm-1_per_GPa": 3.0, "kinetic_energy_and_motion": "Ca 85%"}, {"frequency_cm-1": 215, "symmetry": "B2u", "allowed_in": "infrared", "gruneisen_parameter": 2.37, "slope_cm-1_per_GPa": 6.8, "kinetic_energy_and_motion": "F 63%, Ca 30%"}, {"frequency_cm-1": 218, "symmetry": "B3g", "allowed_in": "Raman", "gruneisen_parameter": 1.81, "slope_cm-1_per_GPa": 5.3, "kinetic_energy_and_motion": "Ca 36%, O 32%, F 24%"}, {"frequency_cm-1": 219, "symmetry": "Ag", "allowed_in": "Raman", "gruneisen_parameter": 1.5, "slope_cm-1_per_GPa": 4.4, "kinetic_energy_and_motion": "Ca 88%"}, {"frequency_cm-1": 227, "symmetry": "B1u", "allowed_in": "infrared", "gruneisen_parameter": 2.04, "slope_cm-1_per_GPa": 6.2, "kinetic_energy_and_motion": "O 35%, F 33%, Ca 26%"}, {"frequency_cm-1": 233, "symmetry": "B3u", "allowed_in": "infrared", "gruneisen_parameter": 1.5, "slope_cm-1_per_GPa": 4.7, "kinetic_energy_and_motion": "F 79%"}, {"frequency_cm-1": 237, "symmetry": "B2g", "allowed_in": "Raman", "gruneisen_parameter": 1.1, "slope_cm-1_per_GPa": 3.5, "kinetic_energy_and_motion": "F 45%, Ca 37%, O 15%"}, {"frequency_cm-1": 238, "symmetry": "B1g", "allowed_in": "Raman", "gruneisen_parameter": 2.63, "slope_cm-1_per_GPa": 8.3, "kinetic_energy_and_motion": "O 59%, F 31%"}, {"frequency_cm-1": 244, "symmetry": "B3g", "allowed_in": "Raman", "gruneisen_parameter": 2.34, "slope_cm-1_per_GPa": 7.6, "kinetic_energy_and_motion": "O 54%, Ca 38%"}, {"frequency_cm-1": 244, "symmetry": "Ag", "allowed_in": "Raman", "gruneisen_parameter": 1.0, "slope_cm-1_per_GPa": 3.2, "kinetic_energy_and_motion": "F 67%, Ca 24%"}, {"frequency_cm-1": 257, "symmetry": "B1u", "allowed_in": "infrared", "gruneisen_parameter": 2.11, "slope_cm-1_per_GPa": 7.2, "kinetic_energy_and_motion": "O 58%, F 32%; turns CO₃ groups"}, {"frequency_cm-1": 263, "symmetry": "B1g", "allowed_in": "Raman", "gruneisen_parameter": 0.82, "slope_cm-1_per_GPa": 2.9, "kinetic_energy_and_motion": "Ca 55%, F 29%, O 15%"}, {"frequency_cm-1": 266, "symmetry": "B2g", "allowed_in": "Raman", "gruneisen_parameter": 1.56, "slope_cm-1_per_GPa": 5.5, "kinetic_energy_and_motion": "F 43%, Ca 41%, O 15%"}, {"frequency_cm-1": 266, "symmetry": "B2u", "allowed_in": "infrared", "gruneisen_parameter": 2.05, "slope_cm-1_per_GPa": 7.3, "kinetic_energy_and_motion": "F 68%, Ca 19%"}, {"frequency_cm-1": 267, "symmetry": "Au", "allowed_in": "neither Raman nor infrared", "gruneisen_parameter": 0.79, "slope_cm-1_per_GPa": 2.8, "kinetic_energy_and_motion": "Ca 57%, O 32%"}, {"frequency_cm-1": 268, "symmetry": "B3u", "allowed_in": "infrared", "gruneisen_parameter": 1.24, "slope_cm-1_per_GPa": 4.5, "kinetic_energy_and_motion": "Ca 53%, O 26%, F 19%"}, {"frequency_cm-1": 276, "symmetry": "B3u", "allowed_in": "infrared", "gruneisen_parameter": 1.82, "slope_cm-1_per_GPa": 6.7, "kinetic_energy_and_motion": "O 44%, F 43%"}, {"frequency_cm-1": 277, "symmetry": "B1u", "allowed_in": "infrared", "gruneisen_parameter": 1.36, "slope_cm-1_per_GPa": 5.0, "kinetic_energy_and_motion": "F 46%, O 46%"}, {"frequency_cm-1": 280, "symmetry": "B3g", "allowed_in": "Raman", "gruneisen_parameter": 1.86, "slope_cm-1_per_GPa": 7.0, "kinetic_energy_and_motion": "F 47%, Ca 30%, O 18%"}, {"frequency_cm-1": 281, "symmetry": "Au", "allowed_in": "neither Raman nor infrared", "gruneisen_parameter": 1.08, "slope_cm-1_per_GPa": 4.0, "kinetic_energy_and_motion": "F 62%, O 26%"}, {"frequency_cm-1": 287, "symmetry": "B3g", "allowed_in": "Raman", "gruneisen_parameter": 1.46, "slope_cm-1_per_GPa": 5.6, "kinetic_energy_and_motion": "F 54%, O 39%"}, {"frequency_cm-1": 289, "symmetry": "Ag", "allowed_in": "Raman", "gruneisen_parameter": 1.33, "slope_cm-1_per_GPa": 5.2, "kinetic_energy_and_motion": "O 44%, F 28%, Ca 19%"}, {"frequency_cm-1": 292, "symmetry": "B2u", "allowed_in": "infrared", "gruneisen_parameter": 1.35, "slope_cm-1_per_GPa": 5.3, "kinetic_energy_and_motion": "Ca 60%, O 21%"}, {"frequency_cm-1": 293, "symmetry": "B2g", "allowed_in": "Raman", "gruneisen_parameter": 1.23, "slope_cm-1_per_GPa": 4.8, "kinetic_energy_and_motion": "Ca 74%, F 24%"}, {"frequency_cm-1": 294, "symmetry": "Ag", "allowed_in": "Raman", "gruneisen_parameter": 1.38, "slope_cm-1_per_GPa": 5.4, "kinetic_energy_and_motion": "F 85%"}, {"frequency_cm-1": 295, "symmetry": "Au", "allowed_in": "neither Raman nor infrared", "gruneisen_parameter": 1.43, "slope_cm-1_per_GPa": 5.6, "kinetic_energy_and_motion": "F 63%, O 16%"}, {"frequency_cm-1": 297, "symmetry": "B1g", "allowed_in": "Raman", "gruneisen_parameter": 0.97, "slope_cm-1_per_GPa": 3.8, "kinetic_energy_and_motion": "Ca 47%, O 30%, F 23%"}, {"frequency_cm-1": 301, "symmetry": "B3u", "allowed_in": "infrared", "gruneisen_parameter": 1.24, "slope_cm-1_per_GPa": 5.0, "kinetic_energy_and_motion": "O 46%, Ca 42%"}, {"frequency_cm-1": 305, "symmetry": "B2g", "allowed_in": "Raman", "gruneisen_parameter": 1.55, "slope_cm-1_per_GPa": 6.3, "kinetic_energy_and_motion": "F 62%, O 27%"}, {"frequency_cm-1": 317, "symmetry": "B3g", "allowed_in": "Raman", "gruneisen_parameter": 1.23, "slope_cm-1_per_GPa": 5.2, "kinetic_energy_and_motion": "F 38%, O 37%, Ca 24%"}, {"frequency_cm-1": 319, "symmetry": "B1u", "allowed_in": "infrared", "gruneisen_parameter": 1.16, "slope_cm-1_per_GPa": 4.9, "kinetic_energy_and_motion": "Ca 41%, O 40%, F 19%"}, {"frequency_cm-1": 321, "symmetry": "B1g", "allowed_in": "Raman", "gruneisen_parameter": 1.77, "slope_cm-1_per_GPa": 7.6, "kinetic_energy_and_motion": "F 54%, O 27%"}, {"frequency_cm-1": 328, "symmetry": "B3g", "allowed_in": "Raman", "gruneisen_parameter": 1.18, "slope_cm-1_per_GPa": 5.2, "kinetic_energy_and_motion": "F 55%, O 35%"}, {"frequency_cm-1": 333, "symmetry": "Ag", "allowed_in": "Raman", "gruneisen_parameter": 1.7, "slope_cm-1_per_GPa": 7.6, "kinetic_energy_and_motion": "F 94%"}, {"frequency_cm-1": 342, "symmetry": "B2g", "allowed_in": "Raman", "gruneisen_parameter": 0.94, "slope_cm-1_per_GPa": 4.3, "kinetic_energy_and_motion": "Ca 64%, F 31%"}, {"frequency_cm-1": 347, "symmetry": "B1g", "allowed_in": "Raman", "gruneisen_parameter": 1.12, "slope_cm-1_per_GPa": 5.2, "kinetic_energy_and_motion": "F 55%, O 39%"}, {"frequency_cm-1": 349, "symmetry": "B3u", "allowed_in": "infrared", "gruneisen_parameter": 1.35, "slope_cm-1_per_GPa": 6.3, "kinetic_energy_and_motion": "F 53%, O 40%"}, {"frequency_cm-1": 349, "symmetry": "B1u", "allowed_in": "infrared", "gruneisen_parameter": 1.37, "slope_cm-1_per_GPa": 6.4, "kinetic_energy_and_motion": "F 63%, O 25%"}, {"frequency_cm-1": 352, "symmetry": "B2u", "allowed_in": "infrared", "gruneisen_parameter": 0.55, "slope_cm-1_per_GPa": 2.6, "kinetic_energy_and_motion": "Ca 44%, F 32%, O 23%"}, {"frequency_cm-1": 357, "symmetry": "B2g", "allowed_in": "Raman", "gruneisen_parameter": 1.33, "slope_cm-1_per_GPa": 6.3, "kinetic_energy_and_motion": "F 77%, Ca 18%"}, {"frequency_cm-1": 359, "symmetry": "Au", "allowed_in": "neither Raman nor infrared", "gruneisen_parameter": 1.74, "slope_cm-1_per_GPa": 8.3, "kinetic_energy_and_motion": "F 84%"}, {"frequency_cm-1": 369, "symmetry": "B2u", "allowed_in": "infrared", "gruneisen_parameter": 1.44, "slope_cm-1_per_GPa": 7.1, "kinetic_energy_and_motion": "F 84%"}, {"frequency_cm-1": 711, "symmetry": "B1u", "allowed_in": "infrared", "gruneisen_parameter": 0.13, "slope_cm-1_per_GPa": 1.2, "kinetic_energy_and_motion": "O 91%; bends CO₃ groups"}, {"frequency_cm-1": 714, "symmetry": "B3g", "allowed_in": "Raman", "gruneisen_parameter": 0.13, "slope_cm-1_per_GPa": 1.2, "kinetic_energy_and_motion": "O 91%; bends CO₃ groups"}, {"frequency_cm-1": 714, "symmetry": "B3u", "allowed_in": "infrared", "gruneisen_parameter": 0.13, "slope_cm-1_per_GPa": 1.2, "kinetic_energy_and_motion": "O 90%; bends CO₃ groups"}, {"frequency_cm-1": 718, "symmetry": "B1g", "allowed_in": "Raman", "gruneisen_parameter": 0.14, "slope_cm-1_per_GPa": 1.3, "kinetic_energy_and_motion": "O 90%; bends CO₃ groups"}, {"frequency_cm-1": 719, "symmetry": "Ag", "allowed_in": "Raman", "gruneisen_parameter": 0.21, "slope_cm-1_per_GPa": 2.0, "kinetic_energy_and_motion": "O 93%; bends CO₃ groups"}, {"frequency_cm-1": 721, "symmetry": "B2u", "allowed_in": "infrared", "gruneisen_parameter": 0.21, "slope_cm-1_per_GPa": 2.0, "kinetic_energy_and_motion": "O 94%; bends CO₃ groups"}, {"frequency_cm-1": 723, "symmetry": "B2g", "allowed_in": "Raman", "gruneisen_parameter": 0.2, "slope_cm-1_per_GPa": 1.9, "kinetic_energy_and_motion": "O 93%; bends CO₃ groups"}, {"frequency_cm-1": 725, "symmetry": "Au", "allowed_in": "neither Raman nor infrared", "gruneisen_parameter": 0.21, "slope_cm-1_per_GPa": 2.1, "kinetic_energy_and_motion": "O 94%; bends CO₃ groups"}, {"frequency_cm-1": 847, "symmetry": "B1u", "allowed_in": "infrared", "gruneisen_parameter": -0.06, "slope_cm-1_per_GPa": -0.7, "kinetic_energy_and_motion": "C 79%, O 21%; bends CO₃ groups"}, {"frequency_cm-1": 847, "symmetry": "B3u", "allowed_in": "infrared", "gruneisen_parameter": -0.06, "slope_cm-1_per_GPa": -0.7, "kinetic_energy_and_motion": "C 79%, O 21%; bends CO₃ groups"}, {"frequency_cm-1": 867, "symmetry": "B1g", "allowed_in": "Raman", "gruneisen_parameter": 0.12, "slope_cm-1_per_GPa": 1.4, "kinetic_energy_and_motion": "C 78%, O 22%; bends CO₃ groups"}, {"frequency_cm-1": 868, "symmetry": "B3g", "allowed_in": "Raman", "gruneisen_parameter": 0.12, "slope_cm-1_per_GPa": 1.4, "kinetic_energy_and_motion": "C 78%, O 22%; bends CO₃ groups"}, {"frequency_cm-1": 1096, "symmetry": "Au", "allowed_in": "neither Raman nor infrared", "gruneisen_parameter": 0.17, "slope_cm-1_per_GPa": 2.5, "kinetic_energy_and_motion": "O 99%; stretches C–O symmetrically"}, {"frequency_cm-1": 1097, "symmetry": "B2u", "allowed_in": "infrared", "gruneisen_parameter": 0.17, "slope_cm-1_per_GPa": 2.5, "kinetic_energy_and_motion": "O 99%; stretches C–O symmetrically"}, {"frequency_cm-1": 1099, "symmetry": "Ag", "allowed_in": "Raman", "gruneisen_parameter": 0.18, "slope_cm-1_per_GPa": 2.6, "kinetic_energy_and_motion": "O 100%; stretches C–O symmetrically"}, {"frequency_cm-1": 1100, "symmetry": "B2g", "allowed_in": "Raman", "gruneisen_parameter": 0.18, "slope_cm-1_per_GPa": 2.7, "kinetic_energy_and_motion": "O 99%; stretches C–O symmetrically"}, {"frequency_cm-1": 1420, "symmetry": "Ag", "allowed_in": "Raman", "gruneisen_parameter": 0.17, "slope_cm-1_per_GPa": 3.2, "kinetic_energy_and_motion": "C 73%, O 27%; stretches C–O antisymmetrically"}, {"frequency_cm-1": 1448, "symmetry": "B2g", "allowed_in": "Raman", "gruneisen_parameter": 0.16, "slope_cm-1_per_GPa": 3.0, "kinetic_energy_and_motion": "C 72%, O 28%; stretches C–O antisymmetrically"}, {"frequency_cm-1": 1450, "symmetry": "B2u", "allowed_in": "infrared", "gruneisen_parameter": 0.22, "slope_cm-1_per_GPa": 4.2, "kinetic_energy_and_motion": "C 73%, O 27%; stretches C–O antisymmetrically"}, {"frequency_cm-1": 1483, "symmetry": "Au", "allowed_in": "neither Raman nor infrared", "gruneisen_parameter": 0.25, "slope_cm-1_per_GPa": 5.0, "kinetic_energy_and_motion": "C 72%, O 28%; stretches C–O antisymmetrically"}, {"frequency_cm-1": 1488, "symmetry": "B1g", "allowed_in": "Raman", "gruneisen_parameter": 0.2, "slope_cm-1_per_GPa": 4.0, "kinetic_energy_and_motion": "C 73%, O 27%; stretches C–O antisymmetrically"}, {"frequency_cm-1": 1496, "symmetry": "B3g", "allowed_in": "Raman", "gruneisen_parameter": 0.15, "slope_cm-1_per_GPa": 3.0, "kinetic_energy_and_motion": "C 73%, O 27%; stretches C–O antisymmetrically"}, {"frequency_cm-1": 1497, "symmetry": "B3u", "allowed_in": "infrared", "gruneisen_parameter": 0.3, "slope_cm-1_per_GPa": 6.1, "kinetic_energy_and_motion": "C 73%, O 27%; stretches C–O antisymmetrically"}, {"frequency_cm-1": 1533, "symmetry": "B1u", "allowed_in": "infrared", "gruneisen_parameter": 0.31, "slope_cm-1_per_GPa": 6.4, "kinetic_energy_and_motion": "C 72%, O 28%; stretches C–O antisymmetrically"}], "bulk_modulus_GPa": 75, "percent_change_of_axes_for_1_percent_of_volume": {"a": 0.27, "b": 0.01, "c": 0.73}}, "ground_state": {"method": "r²SCAN", "program": "dft", "energy_above_hull_meV_per_atom": 10, "magnetic_order": "none"}, "notes_on_the_results": {"notes": ["The lines at 45, 76, 83, 125, 133 and 161 cm⁻¹ move too unevenly on the two sides to have a single slope. Squeezing and stretching give Grüneisen parameters of 16.29 and 7.13 at 45 cm⁻¹; 5.82 and 3.38 at 76 cm⁻¹; 6.13 and 3.15 at 83 cm⁻¹; 1.21 and −0.37 at 125 cm⁻¹; 5.53 and 3.13 at 133 cm⁻¹; 1.53 and −0.24 at 161 cm⁻¹. Any other figure for such a line is the mean of the two sides', and counts as no value.", "In its harmonic spectrum, by frozen waves, a mode at Γ or on the zone's boundary is too soft, beside the calculation's noise, to be sure of its frequency or that it's real."]}, "run_times": {"this_property": ["r²SCAN relaxation in a fixed cell, 6 runs (32 atoms, 120 k-points): from 18 s (2 steps) to 35 s (6 steps) on 16 vCPUs (AMD EPYC), summing to 2.6 min.", "r²SCAN DFPT Γ-point phonons with their ground state, 3 runs (32 atoms, 36 k-points): 48 to 62 s each on 16 vCPUs (AMD EPYC), summing to 2.7 min.", "Together these used 84 vCPU-minutes."]}}